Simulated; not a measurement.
{"formula": "Fe10O11", "space_group": "P-1", "property": "a calculation that gave no result", "of": {"calculation": "a slab", "settings": {"faces": 3, "most_electrons": 3000, "hybrid_electrons": 1650, "states": true, "thickness": 12, "hybrid": true}, "face": "(1 0 -1)", "cut": "2 of 2"}, "method": {"name": "a slab, for the crystal as relaxed in r²SCAN+U (U = 2.5 eV on Fe)", "program": "dft"}, "notes": ["Those differ slightly, which adds to the error of any difference between the runs, and can by itself fail a check.", "The remaining notes are on the crystal's structure and ground state.", "In our tests on oxides, the gap in r²SCAN with a U missed measured ones by 0.5 eV on average, and was about as often too wide as too narrow.", "r²SCAN+U can choose the wrong magnetic order, or give one to a crystal that really has none."], "caution": "The crystal's structure or ground state is in some doubt; see the notes after the results.", "structure": {"cell": {"a": 6.68, "b": 6.841, "c": 10.635, "alpha": 97.2, "beta": 103.52, "gamma": 108.25}, "sites": [["Fe", "1a", 0, 0, 0], ["Fe", "1b", 0, 0, 0.5], ["Fe", "2i", 0.082, 0.4416, 0.1353], ["Fe", "2i", 0.0914, 0.4642, 0.6416], ["Fe", "2i", 0.1675, 0.9157, 0.2763], ["Fe", "2i", 0.2627, 0.3609, 0.4033], ["Fe", "2i", 0.2736, 0.3484, 0.91], ["Fe", "2i", 0.3529, 0.8157, 0.5495], ["Fe", "2i", 0.369, 0.8248, 0.0515], ["Fe", "2i", 0.4429, 0.2581, 0.6867], ["Fe", "2i", 0.4694, 0.2695, 0.1853], ["O", "2i", 0.027, 0.7178, 0.5485], ["O", "2i", 0.0629, 0.739, 0.0756], ["O", "2i", 0.1321, 0.1843, 0.7024], ["O", "2i", 0.1514, 0.171, 0.1971], ["O", "2i", 0.2378, 0.6537, 0.3366], ["O", "2i", 0.2265, 0.608, 0.8395], ["O", "2i", 0.3184, 0.0856, 0.4675], ["O", "2i", 0.3456, 0.1189, 0.9941], ["O", "2i", 0.397, 0.5294, 0.1183], ["O", "2i", 0.428, 0.5547, 0.6224], ["O", "2i", 0.4785, 0.0094, 0.2516]], "relaxed_in": "r²SCAN+U (U = 2.5 eV on Fe)", "starting_structure": "a calculated one from the Materials Project"}, "ground_state": {"method": "r²SCAN+U", "program": "dft", "energy_above_hull_meV_per_atom": 41, "magnetic_order": "antiferromagnetic"}, "notes_on_the_results": {"notes": ["The slab of (1 0 -1) gave no values. A run needed more time or memory than it was given.", "The remaining notes are on the crystal's structure and ground state.", "The lowest calculated mixture of competing phases rests on the fitted energy of Fe, with which that metal's compounds are usually off by 0.1 eV for each of its atoms, and seldom by over 0.3. Alloys and other metal-rich compounds of Fe are left out in r²SCAN+U, and one of them might lower the mixture."]}, "run_times": {"this_calculation": ["The learned potential PET-OMat, first guess at the structure, which DFT may not use (84 atoms): 9 s on 4 vCPUs (Intel Xeon).", "The learned potential PET-OMat, screening and relaxations of candidate slabs, 6 runs: from 10 s (at most 96 atoms) to 8.7 min (at most 185 atoms, 6 faces) on 16 vCPUs (AMD EPYC), summing to 22 min.", "r²SCAN+U single point, 2 runs (252 atoms, spin-polarised, cell with vacuum): 30 min (15 k-points) and 59 min (6 k-points) on 32 vCPUs (Intel Xeon).", "r²SCAN+U single point, 3 runs (spin-polarised): from 29 s (84 atoms, 18 k-points) to 15 min (168 atoms, 15 k-points, cell with vacuum) on 16 vCPUs, summing to 19 min.", "r²SCAN+U relaxation in a fixed cell, 2 runs (spin-polarised, cell with vacuum): 61 min (168 atoms, 6 k-points, 9 steps) and 85 min (252 atoms, 8 k-points, 10 steps) on 32 vCPUs (Intel Xeon).", "r²SCAN+U relaxation in a fixed cell, 2 runs (84 atoms, spin-polarised, 6 steps): 9.3 min (18 k-points) and 30 min (60 k-points) on 16 vCPUs (Intel Xeon).", "r²SCAN+U single point with band energies (252 atoms, 15 k-points, bands at 17 k-points, spin-polarised, cell with vacuum): 55 min on 32 vCPUs (Intel Xeon).", "r²SCAN+U single point with band energies, 2 runs (84 atoms, bands at 1 k-point, spin-polarised): 22 s (6 k-points) and 28 s (12 k-points) on 16 vCPUs (AMD EPYC).", "r²SCAN+U single point, with its SCF unconverged, 4 runs (252 atoms, 4 k-points, spin-polarised, cell with vacuum): 2.5 to 4.0 h each on 32 vCPUs, summing to 12 h.", "r²SCAN+U single point, out of memory, 2 runs (252 atoms, 4 k-points, spin-polarised, cell with vacuum): 54 to 67 s each on 32 vCPUs (Intel Xeon).", "r²SCAN+U relaxation in a fixed cell, with its SCF unconverged, 2 runs (168 atoms, 4 k-points, spin-polarised, cell with vacuum): 53 to 87 min each on 32 vCPUs (Intel Xeon).", "r²SCAN+U relaxation in a fixed cell, out of memory (168 atoms, 4 k-points, spin-polarised, cell with vacuum): 17 s on 32 vCPUs (AMD EPYC).", "HSE06 single point with band energies (84 atoms, 6 k-points, bands at 3 k-points, spin-polarised): 3.8 min on 32 vCPUs (AMD EPYC).", "PBEsol+U single point, 2 runs (84 atoms, 4 k-points, spin-polarised): 28 to 32 s each on 16 vCPUs (AMD EPYC).", "PBEsol+U search for the lowest filling of the orbitals (84 atoms, 4 k-points, spin-polarised, light settings): 14 min on 16 vCPUs (AMD EPYC).", "HSE06 single point with band energies (84 atoms, 6 k-points, bands at 3 k-points, spin-polarised): 3.5 h on 32 vCPUs (AMD EPYC).", "Together these used 764 vCPU-hours."]}}